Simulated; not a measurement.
{"formula": "CaAu2Zn9", "space_group": "I4_1/amd", "property": "orbital make-up of the electronic states", "method": {"name": "r²SCAN, with Löwdin's projections of the states", "program": "our DFT code", "known_error": "In our tests on 61 crystals, our DFT code and VASP agreed within 0.05 eV on a centre and 1 point on a share nine times in ten, but another choice of orbitals often changes a share by 10 to 60% of itself, and typically moves a centre by 0.1 eV, or by 0.3 for an early metal's d and 0.7 for a metal's p."}, "notes": ["Our DFT code projects the states on free atoms' orbitals, made orthogonal by Löwdin's method, and our own script averages over energy, so counts and shares are approximate.", "A shell's centre is the mean energy of the middle 80% of its filled states, over all its element's atoms, and its marks are the means around their 10% and 90% points. Its count includes its share of the bonds, so a formally empty shell has one too.", "In our tests against measurement (in arXiv:1505.05245 and arXiv:2007.11150), r²SCAN put the d states of Zn and Cd 1.6 to 3.2 eV too high.", "Energies are from the Fermi level, and states are counted down to −12 eV, or −17 for Zn 3d. A shell may have gaps between its marks, so its centre is a mean and needn't be a level. Weight in a distant band can pull a mark far out, and the centre too.", "Densities of states are of both spins, and are converged to about 5%, except beside narrow peaks and in dips. Those at the Fermi level are averaged over about 0.1 eV, so beside a steep edge they take in its tail.", "The empty d shell of Ca is projected on for the shares, and not for the counts.", "The d shell of Ca is wide enough to take in part of the neighbours' states, so its weight at the Fermi level can be too high.", "These states are calculated without spin–orbit coupling, which would split Au 5d."], "caution": "Some of these results are doubtful; see the notes after them.", "values": {"filled_shells": {"Au 5d": {"electrons_per_atom": 9.8, "centre_eV": -5.29, "lower_mark_eV": -7.4, "upper_mark_eV": -4.0}, "Zn 3d": {"electrons_per_atom": 10.0, "centre_eV": -7.59, "lower_mark_eV": -8.2, "upper_mark_eV": -6.9}}, "states_at_the_fermi_level_per_eV_per_atom": 0.3, "mean_states_per_eV_per_atom_in_ranges_from_the_fermi_level": {"−1.5 to 0 eV": 0.33, "−0.3 to 0 eV": 0.34, "0 to 0.3 eV": 0.23, "0 to 1.5 eV": 0.21}, "shares_at_the_fermi_level_percent": {"Ca 3d": 18, "Au 5d": 3, "Zn 3d": 1, "the rest": 77}, "states_at_the_fermi_level_per_eV_per_atom_of_its_element": {"Ca 3d": 0.64, "Au 5d": 0.055, "Zn 3d": 0.006}}, "structure": {"origin_choice": 2, "cell": {"a": 10.659, "c": 6.899}, "sites": [["Ca", "4a", 0, 0.75, 0.125], ["Au", "8d", 0, 0, 0.5], ["Zn", "4b", 0, 0.25, 0.375], ["Zn", "32i", 0.1216, 0.0406, 0.1749]], "relaxed_in": "r²SCAN", "starting_structure": "a calculated one from the Alexandria database"}, "ground_state": {"method": "r²SCAN", "program": "our DFT code", "energy_above_hull_meV_per_atom": 6, "magnetic_order": "none"}, "notes_on_the_results": {"notes": ["Within 1.5 eV of the Fermi level the density of states, per eV and atom and averaged over about 0.1 eV, is highest (0.44) at −0.45 eV. It stays above half of that from −1.83 to +0.18 eV, which reaches beyond those 1.5 eV. Within 1.5 eV of the Fermi level it is lowest (0.17) at +0.80 eV.", "The rest of the states lies in shells that aren't named, such as most elements' outer s, or in no orbital, as between the atoms. At the Fermi level it is so large that the named shells are a poor description. Most metals' empty p shells aren't projected on, so their neighbours' counts and shares take in part of that weight."]}, "run_times": {"this_property": ["Our DFT code, r²SCAN single point with density of states, 2 runs (24 atoms, 6×6×6 k-mesh, 12×12×12 k-mesh for the density of states): 2.0 to 2.1 min each on 16 vCPUs (Intel Xeon).", "Of these, the runs added for the analysis of the shells (methods run: r²SCAN) used 33 vCPU-minutes.", "Of these, the runs added for the analysis of the Fermi level (methods run: r²SCAN) used 31 vCPU-minutes.", "A calculation may also rest on runs that weren't added for it."]}}